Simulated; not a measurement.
{"material": "amorphous Co₈₉B₁₁", "nominal_atomic_percent": {"B": 11.0, "Co": 89.0}, "how_its_cells_were_made": "The learned potential PET-OMat-S 1.0 cooled 4 melts of about 100 atoms (starting temperature 2500 to 2900 K) at 70 to 80 K/ps, with its pressure corrected to DFT's, to 45% of their starting temperature, and then to 300 K in a few ps. VASP, in r²SCAN at one k-point, with collinear spin from a ferromagnetic start, then relaxed each glass's atoms and volume at 0 K. So fast a quench leaves more disorder than a real glass has, and the composition may really crystallise or unmix.", "cell": "Number 1 of 4. One cell's values scatter about the glass's.", "atoms_in_the_cell": {"B": 11, "Co": 89}, "structure": {"method": "A learned potential's quench, relaxed in r²SCAN by VASP.", "cubic_cell_side_angstrom": 10.093, "positions_angstrom": {"B": [[3.64, 7.58, 1.43], [3.14, 4.74, 7.08], [7.11, 4.55, 6.41], [3.53, 0.2, 6.76], [1.33, 2.55, 1.56], [3.69, 2.4, 9.78], [2.22, 5.14, 0.04], [0.04, 5.08, 4.58], [7.22, 9.26, 8.01], [5.69, 6.67, 9.88], [4.73, 3.59, 2.87]], "Co": [[3.15, 0.81, 8.75], [8.45, 4.48, 1.58], [2.35, 2.3, 3.22], [3.02, 2.62, 7.05], [3.57, 4.16, 8.93], [4.44, 8.22, 9.7], [7.25, 3.04, 0.08], [9.17, 2.22, 1.26], [2.77, 8.79, 7.99], [9.18, 1.76, 6.33], [0.93, 8.45, 2.99], [8.6, 9.82, 5.24], [8.32, 4.3, 3.95], [0.17, 3.38, 3.07], [7.15, 0.86, 9.22], [4.39, 8.03, 6.4], [2.72, 9.99, 3.12], [2.61, 9.21, 0.77], [8.89, 9.93, 2.79], [0.5, 8.39, 0.68], [2.25, 7.13, 9.55], [0.71, 3.02, 7.52], [5.19, 2.66, 0.99], [5.99, 4.8, 1.55], [1.01, 2.59, 5.17], [4.72, 9.58, 4.53], [1.32, 0.62, 6.95], [9.07, 7.76, 4.21], [5.94, 6.22, 6.48], [0.39, 8.65, 5.96], [9.37, 1.82, 8.91], [8.9, 10.04, 0.39], [2.03, 4.7, 3.48], [0.67, 0.41, 4.32], [8.16, 5.7, 7.9], [6.81, 2.9, 2.84], [9.91, 5.97, 2.73], [6.89, 8.76, 3.23], [0.45, 7.79, 8.22], [4.06, 5.84, 0.45], [1.58, 2.55, 9.63], [6.7, 8.8, 0.44], [5.21, 9.8, 7.86], [0.96, 0.08, 9.29], [8.39, 7.87, 6.88], [2.5, 8.92, 5.35], [1.42, 6.74, 4.49], [10.02, 6.33, 6.36], [3.09, 3.82, 1.33], [8.79, 1.87, 3.93], [5.02, 1.54, 5.99], [7.4, 6.23, 2.93], [6.35, 7.53, 8.27], [6.89, 0.82, 1.68], [2.19, 6.85, 6.82], [5.56, 7.13, 4.3], [9.16, 4.14, 6.22], [7.53, 3.09, 7.8], [4.67, 1.59, 3.23], [4.78, 9.41, 2.07], [9.18, 9.9, 7.78], [3.42, 7.71, 3.48], [7.85, 6.14, 5.28], [0.82, 0.59, 1.74], [8.58, 7.83, 1.7], [4.13, 6.32, 8.08], [5.89, 4.68, 4.38], [9.92, 6.27, 0.07], [7.53, 6.13, 0.21], [0.7, 4.33, 0.98], [5.27, 2.28, 8.45], [2.91, 1.16, 5.1], [5.01, 0.48, 0.07], [3.75, 3.47, 4.78], [3.75, 5.83, 5.35], [6.68, 0.78, 4.24], [5.12, 3.98, 6.75], [9.24, 4.1, 9.27], [4.13, 5.54, 2.91], [1.18, 5.17, 8.38], [7.06, 2.8, 5.39], [8.53, 8.04, 9.27], [5.97, 4.77, 9.01], [1.98, 6.47, 1.78], [7.07, 0.89, 6.83], [5.61, 7.2, 1.8], [1.6, 4.65, 5.88], [3.1, 1.32, 1.23], [6.56, 8.73, 5.82]]}}, "density": {"method": "The volume that VASP's r²SCAN gave after the learned potential's quench.", "known_error": "Against 31 measured amorphous metals it was 3% high on average, and its root-mean-square error in a change was 9%.", "g_per_cm3": 8.66}}